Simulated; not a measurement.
{"formula": "K2LiIrCl6", "space_group": "P-3m1", "property": "effective masses", "method": {"name": "r²SCAN+rVV10 without spin–orbit coupling or phonons, as the bare bands' conductivity masses, averaged over each edge's carriers at 300 K", "program": "The DFT code and BoltzTraP2 26.3.1", "known_error": "We have no test on the edges of a gap that may lie between d levels, whose masses depend strongly on the functional."}, "notes": ["A carrier's mass is the harmonic mean over directions.", "The distance to the next band is the least at one k-point, among the states within 0.1 eV of the edge.", "Spin–orbit coupling on its heavy atoms can change the masses markedly.", "The remaining notes are on the crystal's structure and ground state.", "In our tests on compounds of Rh, Ir, Pd, Pt or Au with oxygen or a halogen, the gap in r²SCAN+rVV10 was typically 30 to 50% narrower than HSE06's, which may itself be too wide."], "caution": "Some of these results are doubtful; see the notes after them.", "values": {"electron_mass_mₑ": 1.3, "electron_masses_by_direction_mₑ": {"in the ab plane": 0.9, "along c": 8.7}, "electron_density_of_states_mass_mₑ": 3.5, "effective_density_of_conduction_states_at_300_K_per_cm3": 1.7e+20, "conduction_bottom_at": "L", "distance_to_the_next_conduction_band_eV": 0.46, "hole_mass_mₑ": 2.9, "hole_masses_by_direction_mₑ": {"in the ab plane": 3.2, "along c": 2.4}, "hole_density_of_states_mass_mₑ": 5.6, "effective_density_of_valence_states_at_300_K_per_cm3": 3.3e+20, "valence_top_at": "M", "distance_to_the_next_valence_band_eV": 0.03}, "structure": {"cell": {"a": 6.794, "c": 5.947}, "sites": [["K", "2d", "1/3", "2/3", 0.2909], ["Li", "1a", 0, 0, 0], ["Ir", "1b", 0, 0, 0.5], ["Cl", "6i", 0.1628, 0.8372, 0.731]], "relaxed_in": "r²SCAN+rVV10", "starting_structure": "a calculated one, made by putting other elements into a structure from the Materials Project or the Crystallography Open Database and relaxing it with the learned potential PET-OMat"}, "ground_state": {"method": "r²SCAN+rVV10", "program": "dft", "energy_above_hull_meV_per_atom": 0, "magnetic_order": "none"}, "notes_on_the_results": {"notes": ["With spin–orbit coupling the valence top is at K, so the holes' masses may differ from these."]}, "run_times": {"this_property": ["r²SCAN+rVV10 single point with band energies (10 atoms, 48 k-points, bands at 37 k-points): 9 s on 4 vCPUs (AMD EPYC).", "r²SCAN+rVV10 single point with band energies, 4 runs (10 atoms, 48 k-points): from 8 s (bands at 190 k-points) to 11 s (bands at 320 k-points) on 16 vCPUs (AMD EPYC), summing to 37 s.", "BoltzTraP2, band interpolation and Boltzmann transport (10 atoms, 5 bands, 456 irreducible k-points): 4 s on 4 vCPUs (AMD EPYC).", "Together these used 11 vCPU-minutes."]}}